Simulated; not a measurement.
{"material": "amorphous Al₀.₇Si₀.₃O₀.₆₆N₀.₆₆ on GaN", "family": "amorphous insulators on GaN and silicon carbide", "design": {"channel": "GaN", "host": "Al", "guest": "Si", "share": 0.3, "nitrogen": 0.5}, "what": "one periodic stack of amorphous Al₀.₇Si₀.₃O₀.₆₆N₀.₆₆ and GaN(0001), with two interfaces", "formula": "Al42Ga120H18N164O42Si18", "method": "Quenched from the melt with the learned potential PET-MAD, and partly relaxed in r²SCAN with the channel's inner planes held. The barriers use this stack's line-up, HSE06 edges for the channel, and dielectric-dependent PBE0 edges for the vibrating glass. The channel is two mirrored halves, whose backs are capped with hydrogen and face each other across a gap.", "check_against_measurements": {"summary": "Barriers for holes were compared with 18 photoemission values from three groups, mostly of simple oxides on GaN. A change of insulator within one group's values was 0.63 eV off, against 1.03 eV for predicting no change, but among the metal oxides alone it was hardly better than predicting no change. Barriers for electrons failed the same check (1.6 eV off, no better than no change), and oxynitrides, the interface's own dipole and the other properties are unchecked.", "properties": {"barrier for holes": {"bar": "missed, with an error in a change of 0.63 eV, where 0.5 was allowed and predicting no change gives 1.03", "least_change_taken_as_resolved": "0.65 eV"}}, "failed": {"barrier for electrons": "an error in a change of 1.63 eV, against a bar of 0.50 and 1.60 for predicting no change"}}, "known_limit": "Against 12 measured cases on GaN and SiC, ten of this method's conduction edges were within about 0.8 eV, as often high as low. MgO's was about 3 eV too low, and that of an oxide of Al and Ti 1.5 eV too high. So a change in the barrier for electrons between insulators was no better than predicting none.", "caveats": ["By our own rule, a cell is partly crystallised if its cations' strongest Bragg peak is over half a perfect crystal's. Glassy ones have 0.15 to 0.4 of it, and some lie between.", "The hybrid's gaps of these glasses can miss those of real films by about 2 eV either way. Silica's is 9.9 eV against a measured 8.9 (Afanas'ev and Stesmans, 2000), and MgO's barriers on GaN are 2.3 eV for holes and 0.1 for electrons, against a measured 1.2 and 2.8 (Supardan and colleagues, 2019)."], "against_photoemission": "This very pair wasn't compared. In the check's Al₂O₃ on GaN, the insulator's conduction edge over the channel's valence edge is 0.13 eV above the median of 3 series of measurements (whose values span 0.8 eV), and the barrier for holes is within 0.1 eV of the median of 2 series of measurements (whose values span 0.8 eV). Nitrogen moves the valence edge, and this design may miss by another amount.", "quench_ps": 13.8, "partly_crystallised": false, "strongest_bragg_peak_of_the_cations": 0.17, "barriers_ev": {"electrons": 1.809, "holes": 0.412}, "r2scan_gap_at_one_k_point_ev": 1.47, "largest_force_left_ev_angstrom": 0.069, "structure_from_learned_potential": {"lattice_angstrom": [[9.567, 5.524, 0.0], [-9.567, 5.524, 0.0], [0.0, 0.0, 45.951]], "sites_fractional": [["Ga", 0.0016, 0.5012, 0.6063], ["Ga", 0.169, 0.8331, 0.6088], ["Ga", 0.0078, 0.0045, 0.6105], ["Ga", 0.1655, 0.3326, 0.613], ["Ga", 0.3421, 0.6718, 0.6094], ["Ga", 0.3345, 0.1646, 0.6095], ["Ga", 0.5009, 0.4982, 0.6145], ["Ga", 0.6783, 0.8389, 0.6085], ["Ga", 0.5061, 0.0022, 0.6125], ["Ga", 0.6639, 0.3323, 0.6122], ["Ga", 0.8398, 0.6681, 0.6111], ["Ga", 0.8305, 0.1696, 0.6111], ["N", 0.1732, 0.6674, 0.5958], ["N", 0.3392, 0.9976, 0.5962], ["N", 0.1704, 0.1723, 0.5961], ["N", 0.3356, 0.5003, 0.5986], ["N", 0.508, 0.8373, 0.5968], ["N", 0.5007, 0.3361, 0.5969], ["N", 0.6679, 0.6641, 0.5982], ["N", 0.8424, 0.0096, 0.5959], ["N", 0.6655, 0.168, 0.5964], ["N", 0.8311, 0.4981, 0.5963], ["N", 0.0009, 0.8345, 0.5953], ["N", 0.0003, 0.3325, 0.5966], ["Ga", 0.1683, 0.6676, 0.5533], ["Ga", 0.3349, 1.0, 0.554], ["Ga", 0.167, 0.1675, 0.5542], ["Ga", 0.3337, 0.499, 0.5551], ["Ga", 0.5012, 0.8348, 0.5541], ["Ga", 0.5004, 0.3342, 0.5546], ["Ga", 0.6662, 0.665, 0.5549], ["Ga", 0.8354, 0.0022, 0.5539], ["Ga", 0.6663, 0.1669, 0.5543], ["Ga", 0.8316, 0.4994, 0.5539], ["Ga", 0.9995, 0.8336, 0.5537], ["Ga", 0.0001, 0.3319, 0.554], ["N", 0.0, 0.5, 0.5402], ["N", 0.1667, 0.8333, 0.5402], ["N", 0.0, 0.0, 0.5402], ["N", 0.1667, 0.3333, 0.5402], ["N", 0.3333, 0.6667, 0.5402], ["N", 0.3333, 0.1667, 0.5402], ["N", 0.5, 0.5, 0.5402], ["N", 0.6667, 0.8333, 0.5402], ["N", 0.5, 0.0, 0.5402], ["N", 0.6667, 0.3333, 0.5402], ["N", 0.8333, 0.6667, 0.5402], ["N", 0.8333, 0.1667, 0.5402], ["Ga", 0.0, 0.5, 0.4976], ["Ga", 0.1667, 0.8333, 0.4976], ["Ga", 0.0, 0.0, 0.4976], ["Ga", 0.1667, 0.3333, 0.4976], ["Ga", 0.3333, 0.6667, 0.4976], ["Ga", 0.3333, 0.1667, 0.4976], ["Ga", 0.5, 0.5, 0.4976], ["Ga", 0.6667, 0.8333, 0.4976], ["Ga", 0.5, 0.0, 0.4976], ["Ga", 0.6667, 0.3333, 0.4976], ["Ga", 0.8333, 0.6667, 0.4976], ["Ga", 0.8333, 0.1667, 0.4976], ["N", 0.1667, 0.6667, 0.4836], ["N", 0.3333, 1.0, 0.4836], ["N", 0.1667, 0.1667, 0.4836], ["N", 0.3333, 0.5, 0.4836], ["N", 0.5, 0.8333, 0.4836], ["N", 0.5, 0.3333, 0.4836], ["N", 0.6667, 0.6667, 0.4836], ["N", 0.8333, 1.0, 0.4836], ["N", 0.6667, 0.1667, 0.4836], ["N", 0.8333, 0.5, 0.4836], ["N", 0.0, 0.8333, 0.4836], ["N", 1.0, 0.3333, 0.4836], ["Ga", 0.1667, 0.6667, 0.441], ["Ga", 0.3333, 1.0, 0.441], ["Ga", 0.1667, 0.1667, 0.441], ["Ga", 0.3333, 0.5, 0.441], ["Ga", 0.5, 0.8333, 0.441], ["Ga", 0.5, 0.3333, 0.441], ["Ga", 0.6667, 0.6667, 0.441], ["Ga", 0.8333, 1.0, 0.441], ["Ga", 0.6667, 0.1667, 0.441], ["Ga", 0.8333, 0.5, 0.441], ["Ga", 0.0, 0.8333, 0.441], ["Ga", 1.0, 0.3333, 0.441], ["N", 0.0, 0.5, 0.4271], ["N", 0.1667, 0.8333, 0.4271], ["N", 0.0, 0.0, 0.4271], ["N", 0.1667, 0.3333, 0.4271], ["N", 0.3333, 0.6667, 0.4271], ["N", 0.3333, 0.1667, 0.4271], ["N", 0.5, 0.5, 0.4271], ["N", 0.6667, 0.8333, 0.4271], ["N", 0.5, 0.0, 0.4271], ["N", 0.6667, 0.3333, 0.4271], ["N", 0.8333, 0.6667, 0.4271], ["N", 0.8333, 0.1667, 0.4271], ["Ga", 0.0, 0.5, 0.3845], ["Ga", 0.1667, 0.8333, 0.3845], ["Ga", 0.0, 0.0, 0.3845], ["Ga", 0.1667, 0.3333, 0.3845], ["Ga", 0.3333, 0.6667, 0.3845], ["Ga", 0.3333, 0.1667, 0.3845], ["Ga", 0.5, 0.5, 0.3845], ["Ga", 0.6667, 0.8333, 0.3845], ["Ga", 0.5, 0.0, 0.3845], ["Ga", 0.6667, 0.3333, 0.3845], ["Ga", 0.8333, 0.6667, 0.3845], ["Ga", 0.8333, 0.1667, 0.3845], ["N", 0.1667, 0.6667, 0.3706], ["N", 0.3333, 1.0, 0.3706], ["N", 0.1667, 0.1667, 0.3706], ["N", 0.3333, 0.5, 0.3706], ["N", 0.5, 0.8333, 0.3706], ["N", 0.5, 0.3333, 0.3706], ["N", 0.6667, 0.6667, 0.3706], ["N", 0.8333, 1.0, 0.3706], ["N", 0.6667, 0.1667, 0.3706], ["N", 0.8333, 0.5, 0.3706], ["N", 0.0, 0.8333, 0.3706], ["N", 1.0, 0.3333, 0.3706], ["H", 0.3333, 1.0, 0.3484], ["H", 0.1667, 0.1667, 0.3484], ["H", 0.3333, 0.5, 0.3484], ["H", 0.5, 0.8333, 0.3484], ["H", 0.6667, 0.6667, 0.3484], ["H", 0.6667, 0.1667, 0.3484], ["H", 0.8333, 0.5, 0.3484], ["H", 0.0, 0.8333, 0.3484], ["H", 1.0, 0.3333, 0.3484], ["Ga", 0.0039, 0.5024, 0.0004], ["Ga", 0.1715, 0.8341, 0.0013], ["Ga", 0.9963, 0.9936, 0.9993], ["Ga", 0.1858, 0.3346, 0.999], ["Ga", 0.3341, 0.6666, 0.0005], ["Ga", 0.3399, 0.1858, 0.9997], ["Ga", 0.4921, 0.4856, 0.0007], ["Ga", 0.6553, 0.8285, 0.9994], ["Ga", 0.5019, 0.0088, 0.9955], ["Ga", 0.6793, 0.3349, 0.0016], ["Ga", 0.8326, 0.6662, 0.0051], ["Ga", 0.8337, 0.1603, 0.001], ["N", 0.1698, 0.6662, 0.0151], ["N", 0.336, 0.0107, 0.0114], ["N", 0.1623, 0.1611, 0.0138], ["N", 0.3359, 0.5045, 0.0152], ["N", 0.4947, 0.8378, 0.0128], ["N", 0.5137, 0.3337, 0.0158], ["N", 0.6578, 0.6614, 0.0138], ["N", 0.8282, 0.9919, 0.0141], ["N", 0.6693, 0.1647, 0.0144], ["N", 0.84, 0.5021, 0.0161], ["N", 0.0044, 0.8328, 0.0149], ["N", 0.0083, 0.3317, 0.011], ["Ga", 0.1671, 0.6663, 0.057], ["Ga", 0.3352, 0.0025, 0.0553], ["Ga", 0.1656, 0.1655, 0.0564], ["Ga", 0.3333, 0.5009, 0.0572], ["Ga", 0.4993, 0.8346, 0.0558], ["Ga", 0.502, 0.3332, 0.0574], ["Ga", 0.6642, 0.6661, 0.0567], ["Ga", 0.8327, 0.9986, 0.0564], ["Ga", 0.6661, 0.1656, 0.0564], ["Ga", 0.8341, 0.4995, 0.0577], ["Ga", 0.0018, 0.8344, 0.0571], ["Ga", 0.0014, 0.3331, 0.0556], ["N", 0.0, 0.5, 0.0704], ["N", 0.1667, 0.8333, 0.0704], ["N", 0.0, 0.0, 0.0704], ["N", 0.1667, 0.3333, 0.0704], ["N", 0.3333, 0.6667, 0.0704], ["N", 0.3333, 0.1667, 0.0704], ["N", 0.5, 0.5, 0.0704], ["N", 0.6667, 0.8333, 0.0704], ["N", 0.5, 0.0, 0.0704], ["N", 0.6667, 0.3333, 0.0704], ["N", 0.8333, 0.6667, 0.0704], ["N", 0.8333, 0.1667, 0.0704], ["Ga", 0.0, 0.5, 0.113], ["Ga", 0.1667, 0.8333, 0.113], ["Ga", 0.0, 0.0, 0.113], ["Ga", 0.1667, 0.3333, 0.113], ["Ga", 0.3333, 0.6667, 0.113], ["Ga", 0.3333, 0.1667, 0.113], ["Ga", 0.5, 0.5, 0.113], ["Ga", 0.6667, 0.8333, 0.113], ["Ga", 0.5, 0.0, 0.113], ["Ga", 0.6667, 0.3333, 0.113], ["Ga", 0.8333, 0.6667, 0.113], ["Ga", 0.8333, 0.1667, 0.113], ["N", 0.1667, 0.6667, 0.127], ["N", 0.3333, 1.0, 0.127], ["N", 0.1667, 0.1667, 0.127], ["N", 0.3333, 0.5, 0.127], ["N", 0.5, 0.8333, 0.127], ["N", 0.5, 0.3333, 0.127], ["N", 0.6667, 0.6667, 0.127], ["N", 0.8333, 1.0, 0.127], ["N", 0.6667, 0.1667, 0.127], ["N", 0.8333, 0.5, 0.127], ["N", 0.0, 0.8333, 0.127], ["N", 1.0, 0.3333, 0.127], ["Ga", 0.1667, 0.6667, 0.1696], ["Ga", 0.3333, 1.0, 0.1696], ["Ga", 0.1667, 0.1667, 0.1696], ["Ga", 0.3333, 0.5, 0.1696], ["Ga", 0.5, 0.8333, 0.1696], ["Ga", 0.5, 0.3333, 0.1696], ["Ga", 0.6667, 0.6667, 0.1696], ["Ga", 0.8333, 1.0, 0.1696], ["Ga", 0.6667, 0.1667, 0.1696], ["Ga", 0.8333, 0.5, 0.1696], ["Ga", 0.0, 0.8333, 0.1696], ["Ga", 1.0, 0.3333, 0.1696], ["N", 0.0, 0.5, 0.1835], ["N", 0.1667, 0.8333, 0.1835], ["N", 0.0, 0.0, 0.1835], ["N", 0.1667, 0.3333, 0.1835], ["N", 0.3333, 0.6667, 0.1835], ["N", 0.3333, 0.1667, 0.1835], ["N", 0.5, 0.5, 0.1835], ["N", 0.6667, 0.8333, 0.1835], ["N", 0.5, 0.0, 0.1835], ["N", 0.6667, 0.3333, 0.1835], ["N", 0.8333, 0.6667, 0.1835], ["N", 0.8333, 0.1667, 0.1835], ["Ga", 0.0, 0.5, 0.2261], ["Ga", 0.1667, 0.8333, 0.2261], ["Ga", 0.0, 0.0, 0.2261], ["Ga", 0.1667, 0.3333, 0.2261], ["Ga", 0.3333, 0.6667, 0.2261], ["Ga", 0.3333, 0.1667, 0.2261], ["Ga", 0.5, 0.5, 0.2261], ["Ga", 0.6667, 0.8333, 0.2261], ["Ga", 0.5, 0.0, 0.2261], ["Ga", 0.6667, 0.3333, 0.2261], ["Ga", 0.8333, 0.6667, 0.2261], ["Ga", 0.8333, 0.1667, 0.2261], ["N", 0.1667, 0.6667, 0.24], ["N", 0.3333, 1.0, 0.24], ["N", 0.1667, 0.1667, 0.24], ["N", 0.3333, 0.5, 0.24], ["N", 0.5, 0.8333, 0.24], ["N", 0.5, 0.3333, 0.24], ["N", 0.6667, 0.6667, 0.24], ["N", 0.8333, 1.0, 0.24], ["N", 0.6667, 0.1667, 0.24], ["N", 0.8333, 0.5, 0.24], ["N", 0.0, 0.8333, 0.24], ["N", 1.0, 0.3333, 0.24], ["H", 0.3333, 1.0, 0.2622], ["H", 0.1667, 0.1667, 0.2622], ["H", 0.3333, 0.5, 0.2622], ["H", 0.5, 0.8333, 0.2622], ["H", 0.6667, 0.6667, 0.2622], ["H", 0.6667, 0.1667, 0.2622], ["H", 0.8333, 0.5, 0.2622], ["H", 0.0, 0.8333, 0.2622], ["H", 1.0, 0.3333, 0.2622], ["O", 0.5073, 0.8898, 0.8513], ["O", 0.8688, 0.7923, 0.8106], ["N", 0.0338, 0.6232, 0.6974], ["O", 0.2094, 0.8028, 0.9629], ["Si", 0.8244, 0.2453, 0.7253], ["O", 0.8158, 0.7828, 0.9138], ["N", 0.8166, 0.1912, 0.6537], ["N", 0.1979, 0.6847, 0.8552], ["N", 0.1767, 0.0928, 0.811], ["N", 0.8866, 0.0122, 0.6935], ["O", 0.4501, 0.278, 0.7074], ["Al", 0.0601, 0.1605, 0.6767], ["Al", 0.9949, 0.3407, 0.8836], ["N", 0.8679, 0.3566, 0.7543], ["O", 0.6437, 0.9306, 0.7962], ["Al", 0.6928, 0.5597, 0.6744], ["O", 0.2195, 0.356, 0.8335], ["Al", 0.0393, 0.2536, 0.8259], ["O", 0.2698, 0.945, 0.8512], ["Si", 0.2015, 0.679, 0.7091], ["N", 0.9311, 0.1852, 0.8594], ["N", 0.6975, 0.0031, 0.9014], ["O", 0.9653, 0.0469, 0.9017], ["Al", 0.5711, 0.7361, 0.8568], ["Si", 0.5405, 0.3179, 0.7953], ["Al", 0.4903, 0.6797, 0.9335], ["Si", 0.4137, 0.3704, 0.936], ["Al", 0.2598, 0.3364, 0.8768], ["Al", 0.5183, 0.149, 0.736], ["Si", 0.1425, 0.8772, 0.7418], ["O", 0.5767, 0.8431, 0.6941], ["N", 0.1885, 0.4316, 0.759], ["Al", 0.6086, 0.4617, 0.8441], ["Al", 0.994, 0.9081, 0.9042], ["O", 0.7214, 0.2658, 0.9117], ["O", 0.7401, 0.877, 0.6466], ["Si", 0.5297, 0.9183, 0.8877], ["Si", 0.1842, 0.9873, 0.6614], ["N", 0.8085, 0.5376, 0.9098], ["N", 0.6663, 0.1854, 0.7063], ["Al", 0.6165, 0.7226, 0.7161], ["Al", 0.6365, 0.9279, 0.7581], ["O", 0.3883, 0.6882, 0.6516], ["O", 0.8011, 0.0934, 0.7416], ["N", 0.9939, 0.3901, 0.8136], ["O", 0.4404, 0.6307, 0.8303], ["O", 0.0097, 0.0472, 0.7502], ["Si", 0.7683, 0.4012, 0.8884], ["O", 0.1969, 0.0038, 0.6965], ["Si", 0.8759, 0.002, 0.7301], ["N", 0.5329, 0.018, 0.7575], ["Al", 0.4629, 0.2933, 0.6659], ["O", 0.816, 0.6644, 0.9649], ["Al", 0.1647, 0.0227, 0.8464], ["Al", 0.3106, 0.9028, 0.9298], ["Si", 0.453, 0.8367, 0.6725], ["N", 0.4889, 0.4765, 0.6585], ["O", 0.2712, 0.2968, 0.9153], ["Al", 0.7336, 0.9977, 0.671], ["O", 0.1858, 0.447, 0.8822], ["N", 0.1755, 0.9476, 0.9133], ["Al", 0.5464, 0.1481, 0.9233], ["O", 0.9611, 0.9557, 0.9609], ["Si", 0.386, 0.4643, 0.8298], ["Al", 0.8552, 0.3092, 0.9425], ["Al", 0.8667, 0.8541, 0.6685], ["N", 0.7684, 0.9037, 0.8524], ["N", 0.0882, 0.8732, 0.7776], ["Si", 0.1671, 0.6479, 0.9466], ["Al", 0.6693, 0.9946, 0.9425], ["Al", 0.9849, 0.3594, 0.6661], ["N", 0.0377, 0.0038, 0.652], ["Si", 0.8438, 0.7949, 0.8474], ["O", 0.4327, 0.4411, 0.8635], ["O", 0.9933, 0.6437, 0.8148], ["N", 0.6426, 0.8211, 0.9567], ["Al", 0.7708, 0.4283, 0.771], ["Al", 0.9, 0.6286, 0.7229], ["Si", 0.9556, 0.7266, 0.7921], ["Al", 0.3272, 0.5082, 0.6695], ["N", 0.5493, 0.9982, 0.6553], ["O", 0.3615, 0.8869, 0.7999], ["Al", 0.3602, 0.5661, 0.7445], ["Si", 0.0154, 0.6654, 0.6626], ["N", 0.5054, 0.5433, 0.7313], ["Al", 0.8439, 0.5388, 0.9478], ["Al", 0.1575, 0.8142, 0.8798], ["Si", 0.6622, 0.1856, 0.6684], ["Al", 0.7731, 0.0257, 0.8227], ["N", 0.6327, 0.3104, 0.6537], ["O", 0.8676, 0.6142, 0.7646], ["O", 0.9847, 0.3283, 0.9201], ["N", 0.4686, 0.7338, 0.8946], ["Al", 0.029, 0.405, 0.7748], ["Si", 0.8434, 0.038, 0.881], ["Al", 0.1394, 0.3733, 0.721], ["Al", 0.2678, 0.1509, 0.7186], ["O", 0.7341, 0.8522, 0.7415], ["Al", 0.8064, 0.3206, 0.8292], ["O", 0.8047, 0.1473, 0.9606], ["Si", 0.5678, 0.4312, 0.7282], ["N", 0.9693, 0.3052, 0.704], ["N", 0.3241, 0.1378, 0.6497], ["Al", 0.6951, 0.6087, 0.9017], ["N", 0.5317, 0.537, 0.9269], ["N", 0.8977, 0.4214, 0.8644], ["N", 0.485, 0.4169, 0.811], ["N", 0.1472, 0.3467, 0.6549], ["N", 0.0038, 0.5256, 0.9588], ["N", 0.2059, 0.7591, 0.7419], ["O", 0.993, 0.8131, 0.7242], ["O", 0.7346, 0.3627, 0.9623], ["N", 0.5764, 0.3315, 0.7574], ["Al", 0.3342, 0.839, 0.8373], ["Al", 0.0262, 0.0152, 0.7876], ["Al", 0.2748, 0.032, 0.7897], ["O", 0.6299, 0.3538, 0.8688], ["O", 0.7277, 0.7226, 0.6899], ["N", 0.004, 0.8558, 0.8647], ["O", 0.4593, 0.7489, 0.7539], ["N", 0.7219, 0.5006, 0.7105], ["N", 0.2015, 0.7107, 0.9124], ["N", 0.8626, 0.6699, 0.6533], ["N", 0.3569, 0.3424, 0.9719], ["N", 0.2661, 0.557, 0.7058], ["Al", 0.8058, 0.8115, 0.9506], ["O", 0.2319, 0.163, 0.8711], ["Al", 0.3708, 0.8435, 0.7614], ["O", 0.1837, 0.2433, 0.7073], ["N", 0.2981, 0.0539, 0.7477], ["Al", 0.5526, 0.0417, 0.7983], ["N", 0.6942, 0.6442, 0.8599], ["O", 0.698, 0.1402, 0.823], ["Al", 0.2746, 0.1346, 0.9063], ["O", 0.313, 0.6341, 0.9569], ["N", 0.5083, 0.0153, 0.9537], ["O", 0.3249, 0.8174, 0.6918], ["O", 0.4447, 0.2354, 0.9258], ["Al", 0.2702, 0.6323, 0.8858], ["O", 0.4592, 0.1466, 0.8016], ["N", 0.1517, 0.8232, 0.6497], ["O", 0.9358, 0.0996, 0.8036], ["N", 0.4406, 0.9944, 0.8997], ["N", 0.7085, 0.3936, 0.8095], ["Al", 0.0405, 0.5493, 0.8376], ["O", 0.0051, 0.5171, 0.6473]]}, "structure_after_r2scan": {"lattice_angstrom": [[9.567, 5.524, 0.0], [-9.567, 5.524, 0.0], [0.0, 0.0, 45.951]], "sites_fractional": [["Ga", 0.9999, 0.5013, 0.6063], ["Ga", 0.167, 0.8329, 0.6089], ["Ga", 0.0059, 0.0039, 0.6104], ["Ga", 0.1629, 0.3321, 0.6129], ["Ga", 0.3405, 0.6714, 0.6093], ["Ga", 0.3326, 0.164, 0.6094], ["Ga", 0.4987, 0.4975, 0.6144], ["Ga", 0.6766, 0.8385, 0.6085], ["Ga", 0.5045, 0.0014, 0.6124], ["Ga", 0.6614, 0.3313, 0.612], ["Ga", 0.8379, 0.6683, 0.611], ["Ga", 0.8281, 0.1691, 0.6111], ["N", 0.1719, 0.6675, 0.5959], ["N", 0.3375, 0.9971, 0.5962], ["N", 0.1687, 0.1718, 0.5961], ["N", 0.3337, 0.5, 0.5986], ["N", 0.5065, 0.8367, 0.5967], ["N", 0.4988, 0.3356, 0.5968], ["N", 0.6663, 0.664, 0.5981], ["N", 0.8408, 0.0094, 0.5959], ["N", 0.6636, 0.1674, 0.5963], ["N", 0.8296, 0.4981, 0.5963], ["N", 0.9994, 0.8344, 0.5952], ["N", 0.9981, 0.3325, 0.5966], ["Ga", 0.1681, 0.6676, 0.5534], ["Ga", 0.3347, 0.9999, 0.5541], ["Ga", 0.1667, 0.1675, 0.5542], ["Ga", 0.3336, 0.4989, 0.5551], ["Ga", 0.5011, 0.8349, 0.5541], ["Ga", 0.5001, 0.3342, 0.5546], ["Ga", 0.6661, 0.6651, 0.5549], ["Ga", 0.8355, 0.0024, 0.5539], ["Ga", 0.666, 0.1668, 0.5543], ["Ga", 0.8313, 0.4994, 0.554], ["Ga", 0.9993, 0.8336, 0.5536], ["Ga", 0.9998, 0.3318, 0.5541], ["N", 0.0, 0.5, 0.5402], ["N", 0.1667, 0.8333, 0.5402], ["N", 0.0, 0.0, 0.5402], ["N", 0.1667, 0.3333, 0.5402], ["N", 0.3333, 0.6667, 0.5402], ["N", 0.3333, 0.1667, 0.5402], ["N", 0.5, 0.5, 0.5402], ["N", 0.6667, 0.8333, 0.5402], ["N", 0.5, 0.0, 0.5402], ["N", 0.6667, 0.3333, 0.5402], ["N", 0.8333, 0.6667, 0.5402], ["N", 0.8333, 0.1667, 0.5402], ["Ga", 0.0, 0.5, 0.4976], ["Ga", 0.1667, 0.8333, 0.4976], ["Ga", 0.0, 0.0, 0.4976], ["Ga", 0.1667, 0.3333, 0.4976], ["Ga", 0.3333, 0.6667, 0.4976], ["Ga", 0.3333, 0.1667, 0.4976], ["Ga", 0.5, 0.5, 0.4976], ["Ga", 0.6667, 0.8333, 0.4976], ["Ga", 0.5, 0.0, 0.4976], ["Ga", 0.6667, 0.3333, 0.4976], ["Ga", 0.8333, 0.6667, 0.4976], ["Ga", 0.8333, 0.1667, 0.4976], ["N", 0.1667, 0.6667, 0.4836], ["N", 0.3333, 1.0, 0.4836], ["N", 0.1667, 0.1667, 0.4836], ["N", 0.3333, 0.5, 0.4836], ["N", 0.5, 0.8333, 0.4836], ["N", 0.5, 0.3333, 0.4836], ["N", 0.6667, 0.6667, 0.4836], ["N", 0.8333, 1.0, 0.4836], ["N", 0.6667, 0.1667, 0.4836], ["N", 0.8333, 0.5, 0.4836], ["N", 0.0, 0.8333, 0.4836], ["N", 1.0, 0.3333, 0.4836], ["Ga", 0.1667, 0.6667, 0.441], ["Ga", 0.3333, 1.0, 0.441], ["Ga", 0.1667, 0.1667, 0.441], ["Ga", 0.3333, 0.5, 0.441], ["Ga", 0.5, 0.8333, 0.441], ["Ga", 0.5, 0.3333, 0.441], ["Ga", 0.6667, 0.6667, 0.441], ["Ga", 0.8333, 1.0, 0.441], ["Ga", 0.6667, 0.1667, 0.441], ["Ga", 0.8333, 0.5, 0.441], ["Ga", 0.0, 0.8333, 0.441], ["Ga", 1.0, 0.3333, 0.441], ["N", 0.0, 0.5, 0.4271], ["N", 0.1667, 0.8333, 0.4271], ["N", 0.0, 0.0, 0.4271], ["N", 0.1667, 0.3333, 0.4271], ["N", 0.3333, 0.6667, 0.4271], ["N", 0.3333, 0.1667, 0.4271], ["N", 0.5, 0.5, 0.4271], ["N", 0.6667, 0.8333, 0.4271], ["N", 0.5, 0.0, 0.4271], ["N", 0.6667, 0.3333, 0.4271], ["N", 0.8333, 0.6667, 0.4271], ["N", 0.8333, 0.1667, 0.4271], ["Ga", 0.0, 0.5, 0.3845], ["Ga", 0.1667, 0.8333, 0.3845], ["Ga", 0.0, 0.0, 0.3845], ["Ga", 0.1667, 0.3333, 0.3845], ["Ga", 0.3333, 0.6667, 0.3845], ["Ga", 0.3333, 0.1667, 0.3845], ["Ga", 0.5, 0.5, 0.3845], ["Ga", 0.6667, 0.8333, 0.3845], ["Ga", 0.5, 0.0, 0.3845], ["Ga", 0.6667, 0.3333, 0.3845], ["Ga", 0.8333, 0.6667, 0.3845], ["Ga", 0.8333, 0.1667, 0.3845], ["N", 0.1667, 0.6667, 0.3706], ["N", 0.3333, 1.0, 0.3706], ["N", 0.1667, 0.1667, 0.3706], ["N", 0.3333, 0.5, 0.3706], ["N", 0.5, 0.8333, 0.3706], ["N", 0.5, 0.3333, 0.3706], ["N", 0.6667, 0.6667, 0.3706], ["N", 0.8333, 1.0, 0.3706], ["N", 0.6667, 0.1667, 0.3706], ["N", 0.8333, 0.5, 0.3706], ["N", 0.0, 0.8333, 0.3706], ["N", 1.0, 0.3333, 0.3706], ["H", 0.3333, 1.0, 0.3484], ["H", 0.1667, 0.1667, 0.3484], ["H", 0.3333, 0.5, 0.3484], ["H", 0.5, 0.8333, 0.3484], ["H", 0.6667, 0.6667, 0.3484], ["H", 0.6667, 0.1667, 0.3484], ["H", 0.8333, 0.5, 0.3484], ["H", 0.0, 0.8333, 0.3484], ["H", 1.0, 0.3333, 0.3484], ["Ga", 0.0018, 0.5019, 0.0001], ["Ga", 0.1698, 0.8333, 0.0011], ["Ga", 0.9928, 0.9921, 0.9994], ["Ga", 0.1836, 0.3334, 0.9988], ["Ga", 0.3319, 0.6655, 0.0003], ["Ga", 0.3367, 0.1845, 0.9994], ["Ga", 0.4893, 0.4841, 0.0003], ["Ga", 0.6531, 0.8278, 0.9993], ["Ga", 0.4995, 0.008, 0.9951], ["Ga", 0.6772, 0.3339, 0.0014], ["Ga", 0.8305, 0.6649, 0.0048], ["Ga", 0.8315, 0.1592, 0.0007], ["N", 0.1685, 0.6658, 0.015], ["N", 0.334, 0.0098, 0.0114], ["N", 0.1597, 0.1598, 0.0139], ["N", 0.3343, 0.5038, 0.0151], ["N", 0.4927, 0.8369, 0.0128], ["N", 0.5114, 0.3328, 0.0156], ["N", 0.6561, 0.6606, 0.0136], ["N", 0.8257, 0.9915, 0.0142], ["N", 0.6675, 0.164, 0.0143], ["N", 0.8379, 0.5012, 0.0161], ["N", 0.0026, 0.8314, 0.0147], ["N", 0.0061, 0.3309, 0.011], ["Ga", 0.167, 0.6663, 0.0569], ["Ga", 0.3349, 0.0025, 0.0551], ["Ga", 0.1653, 0.1654, 0.0564], ["Ga", 0.3333, 0.5009, 0.0571], ["Ga", 0.499, 0.8346, 0.0556], ["Ga", 0.502, 0.3333, 0.0572], ["Ga", 0.6638, 0.666, 0.0564], ["Ga", 0.8322, 0.9987, 0.0563], ["Ga", 0.6658, 0.1656, 0.0562], ["Ga", 0.8338, 0.4995, 0.0576], ["Ga", 0.0015, 0.8342, 0.0569], ["Ga", 0.0013, 0.3329, 0.0553], ["N", 0.0, 0.5, 0.0704], ["N", 0.1667, 0.8333, 0.0704], ["N", 0.0, 0.0, 0.0704], ["N", 0.1667, 0.3333, 0.0704], ["N", 0.3333, 0.6667, 0.0704], ["N", 0.3333, 0.1667, 0.0704], ["N", 0.5, 0.5, 0.0704], ["N", 0.6667, 0.8333, 0.0704], ["N", 0.5, 0.0, 0.0704], ["N", 0.6667, 0.3333, 0.0704], ["N", 0.8333, 0.6667, 0.0704], ["N", 0.8333, 0.1667, 0.0704], ["Ga", 0.0, 0.5, 0.113], ["Ga", 0.1667, 0.8333, 0.113], ["Ga", 0.0, 0.0, 0.113], ["Ga", 0.1667, 0.3333, 0.113], ["Ga", 0.3333, 0.6667, 0.113], ["Ga", 0.3333, 0.1667, 0.113], ["Ga", 0.5, 0.5, 0.113], ["Ga", 0.6667, 0.8333, 0.113], ["Ga", 0.5, 0.0, 0.113], ["Ga", 0.6667, 0.3333, 0.113], ["Ga", 0.8333, 0.6667, 0.113], ["Ga", 0.8333, 0.1667, 0.113], ["N", 0.1667, 0.6667, 0.127], ["N", 0.3333, 1.0, 0.127], ["N", 0.1667, 0.1667, 0.127], ["N", 0.3333, 0.5, 0.127], ["N", 0.5, 0.8333, 0.127], ["N", 0.5, 0.3333, 0.127], ["N", 0.6667, 0.6667, 0.127], ["N", 0.8333, 1.0, 0.127], ["N", 0.6667, 0.1667, 0.127], ["N", 0.8333, 0.5, 0.127], ["N", 0.0, 0.8333, 0.127], ["N", 1.0, 0.3333, 0.127], ["Ga", 0.1667, 0.6667, 0.1696], ["Ga", 0.3333, 1.0, 0.1696], ["Ga", 0.1667, 0.1667, 0.1696], ["Ga", 0.3333, 0.5, 0.1696], ["Ga", 0.5, 0.8333, 0.1696], ["Ga", 0.5, 0.3333, 0.1696], ["Ga", 0.6667, 0.6667, 0.1696], ["Ga", 0.8333, 1.0, 0.1696], ["Ga", 0.6667, 0.1667, 0.1696], ["Ga", 0.8333, 0.5, 0.1696], ["Ga", 0.0, 0.8333, 0.1696], ["Ga", 1.0, 0.3333, 0.1696], ["N", 0.0, 0.5, 0.1835], ["N", 0.1667, 0.8333, 0.1835], ["N", 0.0, 0.0, 0.1835], ["N", 0.1667, 0.3333, 0.1835], ["N", 0.3333, 0.6667, 0.1835], ["N", 0.3333, 0.1667, 0.1835], ["N", 0.5, 0.5, 0.1835], ["N", 0.6667, 0.8333, 0.1835], ["N", 0.5, 0.0, 0.1835], ["N", 0.6667, 0.3333, 0.1835], ["N", 0.8333, 0.6667, 0.1835], ["N", 0.8333, 0.1667, 0.1835], ["Ga", 0.0, 0.5, 0.2261], ["Ga", 0.1667, 0.8333, 0.2261], ["Ga", 0.0, 0.0, 0.2261], ["Ga", 0.1667, 0.3333, 0.2261], ["Ga", 0.3333, 0.6667, 0.2261], ["Ga", 0.3333, 0.1667, 0.2261], ["Ga", 0.5, 0.5, 0.2261], ["Ga", 0.6667, 0.8333, 0.2261], ["Ga", 0.5, 0.0, 0.2261], ["Ga", 0.6667, 0.3333, 0.2261], ["Ga", 0.8333, 0.6667, 0.2261], ["Ga", 0.8333, 0.1667, 0.2261], ["N", 0.1667, 0.6667, 0.24], ["N", 0.3333, 1.0, 0.24], ["N", 0.1667, 0.1667, 0.24], ["N", 0.3333, 0.5, 0.24], ["N", 0.5, 0.8333, 0.24], ["N", 0.5, 0.3333, 0.24], ["N", 0.6667, 0.6667, 0.24], ["N", 0.8333, 1.0, 0.24], ["N", 0.6667, 0.1667, 0.24], ["N", 0.8333, 0.5, 0.24], ["N", 0.0, 0.8333, 0.24], ["N", 1.0, 0.3333, 0.24], ["H", 0.3333, 1.0, 0.2622], ["H", 0.1667, 0.1667, 0.2622], ["H", 0.3333, 0.5, 0.2622], ["H", 0.5, 0.8333, 0.2622], ["H", 0.6667, 0.6667, 0.2622], ["H", 0.6667, 0.1667, 0.2622], ["H", 0.8333, 0.5, 0.2622], ["H", 0.0, 0.8333, 0.2622], ["H", 1.0, 0.3333, 0.2622], ["O", 0.4978, 0.8833, 0.8514], ["O", 0.8581, 0.7864, 0.8103], ["N", 0.0281, 0.6229, 0.6973], ["O", 0.2067, 0.803, 0.9626], ["Si", 0.818, 0.2449, 0.7251], ["O", 0.8067, 0.7757, 0.9136], ["N", 0.8124, 0.1903, 0.6536], ["N", 0.1892, 0.6805, 0.855], ["N", 0.1678, 0.092, 0.8109], ["N", 0.8804, 0.0112, 0.6934], ["O", 0.4444, 0.2765, 0.7072], ["Al", 0.0538, 0.1587, 0.6767], ["Al", 0.9856, 0.3369, 0.883], ["N", 0.8607, 0.3554, 0.7543], ["O", 0.6339, 0.9269, 0.7956], ["Al", 0.6874, 0.5613, 0.6745], ["O", 0.2108, 0.352, 0.8335], ["Al", 0.0304, 0.248, 0.8257], ["O", 0.2596, 0.94, 0.8507], ["Si", 0.1957, 0.6781, 0.709], ["N", 0.9243, 0.1805, 0.8594], ["N", 0.6876, 0.9976, 0.9011], ["O", 0.9534, 0.0396, 0.9017], ["Al", 0.5617, 0.7316, 0.8564], ["Si", 0.5322, 0.3153, 0.795], ["Al", 0.4836, 0.6744, 0.9332], ["Si", 0.4056, 0.3658, 0.9358], ["Al", 0.2511, 0.332, 0.8762], ["Al", 0.5107, 0.1475, 0.7358], ["Si", 0.1358, 0.8757, 0.742], ["O", 0.571, 0.842, 0.6941], ["N", 0.1811, 0.4292, 0.7586], ["Al", 0.6012, 0.4567, 0.8432], ["Al", 0.9824, 0.9011, 0.9031], ["O", 0.708, 0.259, 0.9113], ["O", 0.7359, 0.8759, 0.6466], ["Si", 0.5193, 0.9122, 0.8876], ["Si", 0.18, 0.9873, 0.6613], ["N", 0.8019, 0.5325, 0.9095], ["N", 0.66, 0.1843, 0.7061], ["Al", 0.6103, 0.7214, 0.7163], ["Al", 0.629, 0.9268, 0.7575], ["O", 0.3836, 0.6872, 0.6514], ["O", 0.7939, 0.0928, 0.7413], ["N", 0.9861, 0.3857, 0.8134], ["O", 0.4318, 0.6265, 0.83], ["O", 0.0015, 0.0459, 0.7503], ["Si", 0.7588, 0.3955, 0.888], ["O", 0.1926, 0.0032, 0.6963], ["Si", 0.8691, 0.0017, 0.73], ["N", 0.5239, 0.015, 0.757], ["Al", 0.4598, 0.2927, 0.6658], ["O", 0.8112, 0.6602, 0.9647], ["Al", 0.1564, 0.0194, 0.8459], ["Al", 0.2976, 0.897, 0.9287], ["Si", 0.4475, 0.835, 0.6724], ["N", 0.4851, 0.4756, 0.6582], ["O", 0.2631, 0.2939, 0.9151], ["Al", 0.7268, 0.9952, 0.6709], ["O", 0.1767, 0.4422, 0.8824], ["N", 0.1625, 0.9406, 0.9127], ["Al", 0.5341, 0.1403, 0.9226], ["O", 0.9516, 0.9511, 0.9615], ["Si", 0.3776, 0.46, 0.8296], ["Al", 0.8394, 0.2986, 0.9417], ["Al", 0.8622, 0.8537, 0.6687], ["N", 0.7585, 0.8988, 0.8521], ["N", 0.0797, 0.8708, 0.7776], ["Si", 0.1641, 0.647, 0.9466], ["Al", 0.6617, 0.989, 0.9422], ["Al", 0.9802, 0.3589, 0.666], ["N", 0.0334, 0.0033, 0.652], ["Si", 0.8337, 0.7897, 0.8469], ["O", 0.424, 0.4364, 0.8631], ["O", 0.9851, 0.6389, 0.8142], ["N", 0.6358, 0.8161, 0.9566], ["Al", 0.7635, 0.4269, 0.771], ["Al", 0.8939, 0.6279, 0.7227], ["Si", 0.9476, 0.7237, 0.7919], ["Al", 0.3224, 0.5068, 0.6696], ["N", 0.5458, 0.9961, 0.6551], ["O", 0.3536, 0.883, 0.7997], ["Al", 0.3529, 0.5631, 0.7441], ["Si", 0.0104, 0.6648, 0.6626], ["N", 0.4982, 0.5409, 0.7307], ["Al", 0.843, 0.5378, 0.9473], ["Al", 0.1477, 0.809, 0.879], ["Si", 0.6582, 0.1848, 0.6683], ["Al", 0.7619, 0.0199, 0.8221], ["N", 0.6281, 0.3082, 0.6533], ["O", 0.8592, 0.6122, 0.7644], ["O", 0.9706, 0.3265, 0.9193], ["N", 0.4591, 0.7278, 0.8945], ["Al", 0.0219, 0.4018, 0.7745], ["Si", 0.834, 0.0337, 0.8807], ["Al", 0.1323, 0.3716, 0.7208], ["Al", 0.2614, 0.1495, 0.7185], ["O", 0.7279, 0.852, 0.7413], ["Al", 0.7976, 0.3164, 0.8285], ["O", 0.7982, 0.141, 0.9605], ["Si", 0.5623, 0.43, 0.7278], ["N", 0.9628, 0.3041, 0.7039], ["N", 0.3211, 0.137, 0.6496], ["Al", 0.687, 0.602, 0.9012], ["N", 0.5253, 0.532, 0.9267], ["N", 0.8874, 0.416, 0.8638], ["N", 0.4765, 0.4141, 0.8105], ["N", 0.1425, 0.3452, 0.6549], ["N", 0.0024, 0.5275, 0.9591], ["N", 0.1992, 0.7576, 0.7418], ["O", 0.987, 0.8122, 0.7241], ["O", 0.7336, 0.3614, 0.9623], ["N", 0.5697, 0.3299, 0.7571], ["Al", 0.3258, 0.8353, 0.8369], ["Al", 0.0173, 0.0123, 0.7875], ["Al", 0.2656, 0.0321, 0.7895], ["O", 0.6194, 0.3508, 0.869], ["O", 0.7225, 0.7232, 0.6901], ["N", 0.994, 0.8504, 0.8639], ["O", 0.4521, 0.746, 0.7532], ["N", 0.7162, 0.4993, 0.7101], ["N", 0.1935, 0.706, 0.9122], ["N", 0.8578, 0.6702, 0.6533], ["N", 0.3515, 0.3397, 0.9718], ["N", 0.2597, 0.5554, 0.7055], ["Al", 0.7992, 0.8062, 0.9504], ["O", 0.2214, 0.1577, 0.8712], ["Al", 0.3632, 0.8396, 0.7615], ["O", 0.1764, 0.2413, 0.7073], ["N", 0.2894, 0.0529, 0.7478], ["Al", 0.5435, 0.0388, 0.7979], ["N", 0.6856, 0.639, 0.8595], ["O", 0.6885, 0.1361, 0.8228], ["Al", 0.2609, 0.1288, 0.9065], ["O", 0.3091, 0.6327, 0.9571], ["N", 0.504, 0.0128, 0.9535], ["O", 0.3191, 0.8158, 0.6915], ["O", 0.4322, 0.2271, 0.9261], ["Al", 0.2607, 0.6268, 0.8855], ["O", 0.4508, 0.1442, 0.8012], ["N", 0.1463, 0.8225, 0.6498], ["O", 0.9254, 0.0946, 0.8035], ["N", 0.4292, 0.9872, 0.8993], ["N", 0.6997, 0.3912, 0.8095], ["Al", 0.032, 0.5451, 0.8371], ["O", 0.001, 0.5167, 0.6473]]}, "definitions": "The barrier for holes is the channel's valence edge less the insulator's, and that for electrons is the insulator's conduction edge less the channel's. By our own rule, the glass's valence edge passes over one filled level for every 20 anions, which in oxides usually puts it 0.2 to 0.7 eV under the highest, and with nitrogen can put it further. Its conduction edge passes over up to as many empty levels that are spread over fewer than ten atoms.", "run_times": ["r²SCAN and HSE06 on the channel's crystal (4 atoms): 11 s on 16 vCPUs (Intel Xeon).", "melt, quench and vibrations of the glass with PET-MAD, 6 runs (130 atoms): 1,244 to 4,023 s each on 4 vCPUs (AMD EPYC, Intel Xeon).", "r²SCAN relaxation of the glass in the DFT code, 6 runs (130 atoms): 96 to 415 s each on 16 vCPUs (AMD EPYC, Intel Xeon).", "levels of the glass in the DFT code, once with HSE06 and twice with dielectric-dependent PBE0, 6 runs (130 atoms): 107 to 414 s each on 16 vCPUs (AMD EPYC, Intel Xeon).", "melt and quench of the insulator on the channel with PET-MAD, 10 runs (314 atoms): 701 to 1,709 s each on 16 vCPUs (AMD EPYC, Intel Xeon).", "r²SCAN relaxation of the stack in the DFT code, 10 runs (404 atoms): 307 to 1,190 s each on 16 vCPUs (AMD EPYC, Intel Xeon)."]}